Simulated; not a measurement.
{"formula": "LiZnPSe4", "space_group": "I-4", "property": "lattice thermal conductivity", "of": {"temperature_K": 300}, "method": {"name": "the phonons' Boltzmann equation with three-phonon, four-phonon and isotope scattering, and wave-like tunnelling between branches, on forces from r²SCAN+rVV10", "program": "The DFT code, phono3py 4.13 and FourPhonon 1.3, with our own scripts for the force constants", "known_error": "In our test of r²SCAN near 300 K on 44 crystals that are bonded in three dimensions, it lay typically 13% above single crystals' measured values and 50% above polycrystals', and one in ten was off by a factor of 2."}, "notes": ["The crystal is taken as perfectly ordered, and any mixing of its elements on one kind of site, as in a solid solution, would usually lower the conductivity, and greatly if their masses differ widely.", "The conductivity is a mean over directions, for the perfect lattice as it is at 0 K, whether or not that survives to this temperature.", "The force constants were fitted to the forces in 206 randomly displaced supercells, with Born charges found by perturbation theory with r²SCAN.", "The strongest bonds set the cubic forces' share, which says little of a loosely held atom.", "The carriers' medians are weighted by the heat that each mode carries, and that of the free path needn't be the product of the other two. These medians follow whichever modes still carry the heat, so more scattering can raise them.", "Branches are counted from the lowest at each wavevector.", "The phonons' mesh has 1,694 wavevectors, and a listed mode's share of the heat is that of all its equivalent wavevectors together. The modes nearest Γ also stand for the longer waves that the mesh misses, so their shares, and those of the lowest frequencies, depend on the mesh.", "Tunnelling between branches is in the conductivity, and is left out of the shares of the heat and of the medians.", "Wavevectors q are in the reciprocal axes of the conventional cell.", "The remaining notes are on the crystal's structure and ground state.", "The gap in r²SCAN+rVV10 is typically 20 to 30% too narrow, by our tests."], "structure": {"cell": {"a": 6.021, "c": 9.38}, "sites": [["Li", "2a", 0, 0, 0], ["Zn", "2b", 0, 0, 0.5], ["P", "2c", 0, 0.5, 0.25], ["Se", "8g", 0.2213, 0.2666, 0.3647]], "relaxed_in": "r²SCAN+rVV10", "starting_structure": "a calculated one, made by putting other elements into a structure from the Materials Project or the Crystallography Open Database and relaxing it with the learned potential PET-OMat"}, "values": {"conductivity_W_per_m_K": 2.6, "conductivity_by_axis_W_per_m_K": {"a": 2.4, "b": 2.4, "c": 3.0}, "isotopically_pure_conductivity_W_per_m_K": 2.6, "conductivity_in_100_nm_grains_W_per_m_K": 1.7, "conductivity_by_axis_within_one_100_nm_grain_W_per_m_K": {"a": 1.7, "b": 1.7, "c": 1.9}, "frequency_below_which_heat_is_carried_in_100_nm_grains_cm-1": {"50%": 39, "90%": 90}, "percent_of_heat_by_the_lowest_three_branches_in_100_nm_grains": 78, "lattice_thermal_diffusivity_mm2_per_s": 1.7, "isochoric_heat_capacity_MJ_per_m3_K": 1.54, "heat_carriers": {"median_free_path_nm": 34, "median_speed_km_per_s": 1.7, "median_lifetime_ps": 18, "percent_of_heat_capacity_that_carries_half_the_heat": 1.3}, "frequency_below_which_heat_is_carried_cm-1": {"50%": 32, "90%": 72}, "percent_of_heat_by_frequency_cm-1": {"0 to 20": 26, "20 to 40": 40, "40 to 60": 20, "60 to 80": 6, "80 to 100": 3, "100 to 120": 2, "over 120": 4}, "percent_of_heat_by_branch": {"1": 33, "2": 29, "3": 23, "4": 2, "5": 4, "6": 3, "7 to 21": 6}, "modes_that_carry_the_most_heat": [{"branch": 3, "at": "q = (0, 0, 1/7)", "equivalent_wavevectors": 2, "frequency_cm-1": 16, "speed_km_per_s": 3.1, "lifetime_ps": 200, "percent_of_heat": 4.2}, {"branch": 3, "at": "q = (1/11, 0, 0)", "equivalent_wavevectors": 4, "frequency_cm-1": 17, "speed_km_per_s": 3.3, "lifetime_ps": 72, "percent_of_heat": 3.3}, {"branch": 3, "at": "q = (1/11, 0, 1/7)", "equivalent_wavevectors": 8, "frequency_cm-1": 26, "speed_km_per_s": 3.4, "lifetime_ps": 36, "percent_of_heat": 3.1}, {"branch": 2, "at": "q = (1/11, 0, 1/7)", "equivalent_wavevectors": 8, "frequency_cm-1": 15, "speed_km_per_s": 2.2, "lifetime_ps": 64, "percent_of_heat": 2.2}, {"branch": 2, "at": "q = (1/11, 0, 0)", "equivalent_wavevectors": 4, "frequency_cm-1": 11, "speed_km_per_s": 2.2, "lifetime_ps": 100, "percent_of_heat": 2.0}, {"branch": 3, "at": "q = (1/11, 1/11, 0)", "equivalent_wavevectors": 4, "frequency_cm-1": 22, "speed_km_per_s": 3.0, "lifetime_ps": 54, "percent_of_heat": 1.8}, {"branch": 1, "at": "q = (1/11, 0, 1/7)", "equivalent_wavevectors": 8, "frequency_cm-1": 10, "speed_km_per_s": 1.4, "lifetime_ps": 120, "percent_of_heat": 1.7}, {"branch": 2, "at": "q = (1/11, 1/11, 1/7)", "equivalent_wavevectors": 8, "frequency_cm-1": 18, "speed_km_per_s": 2.1, "lifetime_ps": 48, "percent_of_heat": 1.4}], "heat_capacity_weighted_anharmonic_linewidth_percent_of_frequency": 2.4, "cubic_forces_at_classical_thermal_displacements_percent_of_harmonic": 19, "four_phonon_percent_of_heat_carrying_phonons_scattering": 15, "tunnelling_percent_of_conductivity": 3}, "ground_state": {"method": "r²SCAN+rVV10", "program": "dft", "energy_above_hull_meV_per_atom": 23, "magnetic_order": "none"}, "notes_on_the_results": {"notes": ["The conductivity would be 18% higher without four-phonon scattering, and 1% lower in the relaxation-time approximation.", "Our own correction for the longest sound waves, which phono3py's mesh samples poorly, gives 10% of the conductivity.", "The grains' walls are taken to scatter every phonon. The conductivity in grains includes 0.07 W/(m K) of tunnelling, which was calculated again with the walls' scattering added to the modes' widths. The values by axis within one grain include tunnelling.", "By the fitted force constants, the lowest optical mode at Γ is 54 cm⁻¹, with 88% of its kinetic energy on Se and 10% on Zn; and the lowest mode of the waves that double the cell, at q = (1/2, 0, 1/2), is 31 cm⁻¹, with 72% of its kinetic energy on Se and 21% on Zn. Under 40 cm⁻¹ the fit can be off by tens of cm⁻¹, and can hide a weak instability. A mode can be low because its atoms are heavy, so these shares needn't show which atom is held most loosely.", "A separate calculation of its harmonic spectrum, by frozen waves, found no imaginary mode at its own wavevectors."]}, "run_times": {"this_property": ["Drawing of randomly displaced supercells: 2 s on 4 vCPUs (Intel Xeon).", "r²SCAN+rVV10 single point, 138 runs: from 4 s (21 atoms, 18 k-points) to 27 s (35 atoms, 12 k-points) on 16 vCPUs, summing to 27 min.", "r²SCAN+rVV10 single point, 72 runs: from 15 s (21 atoms, 12 k-points) to 34 s (28 atoms, 9 k-points) on 4 vCPUs (Intel Xeon), summing to 25 min.", "r²SCAN DFPT permittivity and Born charges with their ground state (7 atoms, 5×5×5 k-mesh, further k-points of its own for the field's response): 17 s on 16 vCPUs (Intel Xeon).", "phono3py and FourPhonon, phonon Boltzmann transport with three-phonon scattering and randomly sampled four-phonon processes, after a fit of force constants to given forces (7 atoms, 1,694 three-phonon q-points): 4.3 min on 16 vCPUs (Intel Xeon).", "Together these used 10 vCPU-hours."]}}